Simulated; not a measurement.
{"formula": "BaRh3Ge2", "space_group": "Imma", "property": "optical response and colour of a metal", "method": {"name": "r²SCAN", "program": "dft", "known_error": "In our tests on 21 metals, its reflectance near 633 nm missed the measured one by 4 percentage points in the median, but by 19 to 28 in copper, TiN and AuAl₂, and in an earlier test by 38 in VN."}, "notes": ["The spectrum is that of independent particles, without local fields or spin–orbit coupling. The free electrons' damping isn't calculated, but taken as 0.1 eV. The transitions between bands are smeared by 0.1 eV, and their lifetimes, which would smooth peaks and dips, are left out.", "A reflectance is a flat surface's at normal incidence, and the colour is that of its mirror reflection in daylight. They and ε are means over polarisations. The film is free-standing and has that mean ε, and the sunlight is AM1.5G. The sphere is far smaller than the wavelength, and a value for a range is a mean over photon energy.", "The lowest plasmon is taken as the first energy at which ε₁ rises through zero with an ε₂ under 2, or under 5 if that zero is sharp. The strongest peak of energy loss can lie far higher. Over 8 eV ε₁ often grazes zero, so the plasmon can be many eV wide, and another zero could have counted. Its energy hasn't been tested against measurement."], "values": {"unscreened_plasma_energy_of_free_electrons_eV": 3.84, "least_unscreened_plasma_energy_over_polarisations_eV": 2.46, "polarisation_of_plasmon_and_onset": "along a", "lowest_plasmon_eV": 11.86, "interband_onset_eV": null, "reflectance_percent": {"450 nm": 48, "550 nm": 51, "633 nm": 52, "650 nm": 52}, "permittivity_at_633_nm": {"ε1": 1.9, "ε2": 19}, "interband_ε2": {"0.5 eV": 41, "0.75 eV": 15, "1 eV": 17, "1.25 eV": 21, "1.5 eV": 19, "2 eV": 19, "3 eV": 8.9, "5 eV": 7.2}, "colour_CIELAB": {"L*": 77, "a*": -1, "b*": 4, "C*": 4}, "sunlight_absorbed_by_an_opaque_piece_percent": 46, "daylight_through_a_10_nm_film_percent": 26, "width_of_hyperbolic_range_eV": 0.0, "absorption_of_a_small_sphere_in_water_um2_per_um3": {"400 to 700 nm": 19, "700 to 1350 nm": 5.8}, "mean_interband_ε2_from_800_to_2500_nm": 19}, "structure": {"cell": {"a": 7.313, "b": 10.18, "c": 5.864}, "sites": [["Ba", "4e", 0, 0.25, 0.728], ["Rh", "4c", 0.25, 0.25, 0.25], ["Rh", "8f", 0.2736, 0, 0], ["Ge", "8h", 0, 0.0809, 0.2176]], "relaxed_in": "r²SCAN", "starting_structure": "a calculated one, made by putting other elements into a structure from the Materials Project or the Crystallography Open Database and relaxing it with the learned potential PET-OMat"}, "ground_state": {"method": "r²SCAN", "program": "dft", "energy_above_hull_meV_per_atom": 0, "magnetic_order": "none"}, "notes_on_the_results": {"notes": ["The free electrons' plasma energy is 3.84 eV (5.6 along a, 2.5 along b and 2.5 along c). The plasmon is given for light polarised along a, where the crystal conducts best. That polarisation's ε₁ first rises through zero at 3.90 eV, but with an ε₂ of 6.4 that is too damped to count as a plasmon. The lowest zero that is sharp, or has little loss, is the plasmon at 11.86 eV.", "Up to 8 eV, the mean ε₂ of the transitions between bands has a local peak of 20 at 1.3 eV. For light polarised along a, the ε₂ of the transitions between bands is already over 1 at 0.3 eV, the lowest energy that is looked at, so no onset is given. A clear window, in which it stays under 1 just above the plasmon, is looked for only where the plasmon lies under 5 eV.", "At 633 nm, by axis, ε is −4.2 + 19i along a, 4.7 + 19i along b and 5.2 + 20i along c. Depending on the polarisation, it reflects 57% along a, 49% along b and 50% along c, a contrast of 8 points.", "The absorption of a small sphere of it in water has no strong, clear peak between 0.5 and 5 eV, but rises to 45 μm² per μm³ by 5 eV. The sphere's plasmon needs ε₁ near −3.5 and a small ε₂.", "From 5.70 eV to 8 eV, the highest that is looked at, ε₁ is negative for one polarisation and positive for another, and that is the widest of several such stretches. But to count as hyperbolic it has to be larger in size than ε₂ in both, and no such range is 0.05 eV wide. Within that stretch it comes nearest at 6.64 eV, where ε is −1.6 + 7.0i along a, 0.16 + 6.0i along b and 1.3 + 6.1i along c."]}, "run_times": {"this_property": ["r²SCAN single point with independent-particle optics (12 atoms, 288 k-points, 144-point k-mesh for the optics, 194 bands, k·p interpolation between the k-points): 3.2 min on 4 vCPUs (Intel Xeon)."]}}